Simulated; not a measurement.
{"formula": "Hf6MnP2", "space_group": "P-62m", "property": "magnetic ground state among collinear orders", "method": {"name": "r²SCAN", "program": "dft", "known_error": "On metals of V to Ni other than oxides and halides in our tests, it told rightly whether a magnet has a net moment or is an antiferromagnet in 82 of 96, made strong magnets' net moments 14% too large on average, and gave moments to 13 of 22 that have no magnetic order. Its competing phases and elements may have used any of our builds. Put on one zero, their energies agreed within 0.13 meV per atom in nine of ten, but about one magnetic run in fifty ended in another state."}, "notes": ["The moments are spins alone, and a site's is that within a sphere whose radius is about 0.4 of its atom's shortest bond.", "A label such as Hf1 counts that element's sites, in the structure's order.", "The values with spin–orbit coupling rest on a further run, with no atom moved and the spins started along c. All the others leave it out.", "Plain r²SCAN's moments in the antiferromagnetic metals that we tested were about right where the measured ones are large, but 1 to 2 μB too high where those are about 2 μB or less. Plain r²SCAN also gives moments, small or large, to many metals that have no magnetic order."], "caution": "Some of these results are doubtful; see the notes after them.", "structure": {"cell": {"a": 7.247, "c": 3.6}, "sites": [["Hf", "3f", 0.4131, 0, 0], ["Hf", "3g", 0.7472, 0, 0.5], ["Mn", "1a", 0, 0, 0], ["P", "2d", "1/3", "2/3", 0.5]], "relaxed_in": "r²SCAN", "starting_structure": "a calculated one from the Alexandria database"}, "values": {"magnetic_order": "antiferromagnetic", "kind_of_order_is_decided_in_this_method": true, "net_moment_μB_per_formula_unit": 0.0, "site_moments_μB": {"Hf1": [0.04, -0.04, 0.0], "Hf2": [0.03, -0.03], "Mn": [2.36, -2.36]}, "with_spin_orbit": {"sizes_of_spin_moments_μB": {"Mn": 2.34}}, "without_it_on_the_same_k_points": {"sizes_of_spin_moments_μB": {"Mn": 2.35}}, "list_of_orders": [{"order": "the ground state's order (spins opposed in none of the Mn–Mn pairs at 3.61 Å, none at 7.22 Å and 2/3 at 7.24 Å)", "energy_meV_per_magnetic_atom": -9.1}, {"order": "spins opposed in none of the Mn–Mn pairs at 3.61 Å, none at 7.22 Å and 1/3 at 7.24 Å", "energy_meV_per_magnetic_atom": -5.5}, {"order": "parallel spins", "energy_meV_per_magnetic_atom": 0}, {"order": "spins opposed in half of the Mn–Mn pairs at 3.61 Å, all at 7.22 Å and none at 7.24 Å", "energy_meV_per_magnetic_atom": 89}, {"order": "spins opposed in all of the Mn–Mn pairs at 3.61 Å, none at 7.22 Å and none at 7.24 Å", "energy_meV_per_magnetic_atom": 122}]}, "ground_state": {"method": "r²SCAN", "program": "dft", "energy_above_hull_meV_per_atom": 91}, "notes_on_the_results": {"notes": ["By their coarse meshes of k-points, the list's energies can be several meV off.", "Spins are parallel out to 7.20 Å, and opposed in 2/3 of the Mn–Mn pairs at 7.25 Å and in 2/3 at 8.09 Å. The spins form alternating (100) layers, 6.3 Å apart.", "This is the lowest state found from 12 collinear starts. The list's distances and energies, per Mn, are from rougher runs with fewer k-points, on the structure relaxed from parallel spins. With the two compared states relaxed and with the full k-points, this state lies 16.0 meV per Mn below parallel spins. The list leaves out further states, from +97 up."]}}